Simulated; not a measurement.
{"series": "Ions by the loss of NO from Rh(CO)ₙ(NO), in the gas", "what_changes": "the number of CO ligands, n", "about": "These values are gathered from the members' own records, and the series may have further members that aren't given here. A pair of members is compared in the methods that have both. The methods disagree on it if two put it in opposite orders, each by more than any stated margin, and it's otherwise too close to tell if one is within that margin. Signs are counted likewise. A percentage is null where the mean size is within the margin. Agreement between methods doesn't show that they're right.", "quantities": [{"quantity": "the threshold at 0 K of dissociative attachment, with the electron on what is lost, in eV", "methods_and_checks": ["A threshold is the least energy that an electron has to bring for the parts at rest, with no barrier or resonance calculated, and a negative one means that the step gives out energy. Single points in PySCF, in a triple-zeta basis with diffuse functions (quadruple zeta for CCSD(T)), on ωB97X-D3(BJ) structures, with a shared spin–orbit shift and, unless the value is vertical, zero-point energy. A member may never have been made. Each ion has the lowest form that any start reached. Other isomers weren't searched for, and may lie lower. Thresholds of attachment aren't checked against measurements."], "members": [{"member": "e⁻ + Rh(NO) → Rh + NO⁻", "note": "ωB97M-V is 0.64 eV from CCSD(T) for this value, so the main value is unsure. CCSD(T) is unsure, since its triples move it by 1.05 eV for this value. Its own record has more doubts.", "ωB97M-V": 2.14, "PBE0-D3(BJ)": 2.23, "r²SCAN-D4": 2.65, "B2GP-PLYP-D3(BJ)": 3.23, "CCSD(T)": 2.78}, {"member": "e⁻ + Rh(CO)(NO) → Rh(CO) + NO⁻", "note": "ωB97M-V is 0.85 eV from CCSD(T) for this value, so the main value is unsure. CCSD(T) is unsure, since its triples move it by 0.82 eV for this value.", "ωB97M-V": 1.65, "PBE0-D3(BJ)": 2.1, "r²SCAN-D4": 2.61, "B2GP-PLYP-D3(BJ)": 2.72, "CCSD(T)": 2.5}, {"member": "e⁻ + Rh(CO)2(NO) → Rh(CO)2 + NO⁻", "note": "ωB97M-V is 0.61 eV from CCSD(T) for this value, so the main value is unsure.", "ωB97M-V": 1.48, "PBE0-D3(BJ)": 1.67, "r²SCAN-D4": 2.03, "B2GP-PLYP-D3(BJ)": 2.14, "CCSD(T)": 2.09}, {"member": "e⁻ + Rh(CO)3(NO) → Rh(CO)3 + NO⁻", "note": "The double hybrid lies 0.62 eV outside the other functionals' range for this value. Either side may be wrong, as where one determinant describes a species badly.", "ωB97M-V": 1.02, "PBE0-D3(BJ)": 1.25, "r²SCAN-D4": 1.64, "B2GP-PLYP-D3(BJ)": 2.26}], "agreement": {"margin": 0.05, "all methods": {"on_each_member's_sign": {"agree": 4, "disagree": 0}, "on_each_pair's_order": {"agree": 4, "disagree": 1, "too_close_to_tell": 1}}, "PBE0-D3(BJ) against ωB97M-V": {"on_each_member's_sign": {"agree": 4, "disagree": 0}, "on_each_pair's_order": {"agree": 6, "disagree": 0}, "mean_difference": 0.24, "mean_absolute_difference_as_percent_of_the_mean_size": 15.3, "mean_absolute_difference_in_changes_between_members_as_percent_of_their_mean_size": 31.7}, "r²SCAN-D4 against ωB97M-V": {"on_each_member's_sign": {"agree": 4, "disagree": 0}, "on_each_pair's_order": {"agree": 5, "disagree": 0, "too_close_to_tell": 1}, "mean_difference": 0.66, "mean_absolute_difference_as_percent_of_the_mean_size": 42.0, "mean_absolute_difference_in_changes_between_members_as_percent_of_their_mean_size": 40.2}, "B2GP-PLYP-D3(BJ) against ωB97M-V": {"on_each_member's_sign": {"agree": 4, "disagree": 0}, "on_each_pair's_order": {"agree": 5, "disagree": 1}, "mean_difference": 1.02, "mean_absolute_difference_as_percent_of_the_mean_size": 64.5, "mean_absolute_difference_in_changes_between_members_as_percent_of_their_mean_size": 49.9}, "CCSD(T) against ωB97M-V": {"on_each_member's_sign": {"agree": 3, "disagree": 0}, "on_each_pair's_order": {"agree": 3, "disagree": 0}, "mean_difference": 0.7, "mean_absolute_difference_as_percent_of_the_mean_size": 39.8, "mean_absolute_difference_in_changes_between_members_as_percent_of_their_mean_size": 36.4}}}, {"quantity": "the threshold at 0 K of dissociative ionisation, in eV", "methods_and_checks": ["A threshold is the least energy that an electron has to bring for the parts at rest, with no barrier or resonance calculated, and a negative one means that the step gives out energy. Single points in PySCF, in a triple-zeta basis with diffuse functions (quadruple zeta for CCSD(T)), on ωB97X-D3(BJ) structures, with a shared spin–orbit shift and, unless the value is vertical, zero-point energy. A member may never have been made. Each ion has the lowest form that any start reached. Other isomers weren't searched for, and may lie lower. The check that follows covers only the members that are marked as within it. On 16 measured thresholds of dissociative ionisation (of halomethanes, three hydrides and three carbonyls), ωB97M-V is off by a mean of 0.25 eV (2.1%), which passes the limit of 3% that was set beforehand, as do its trends."], "members": [{"member": "e⁻ + Rh(NO) → Rh⁺ + NO + 2 e⁻", "note": "ωB97M-V is 0.87 eV from CCSD(T) for this value, so the main value is unsure. CCSD(T) is unsure, since its triples move it by 1.21 eV for this value. Its own record has more doubts.", "ωB97M-V": 9.36, "PBE0-D3(BJ)": 9.95, "r²SCAN-D4": 10.66, "B2GP-PLYP-D3(BJ)": 10.69, "CCSD(T)": 10.23}, {"member": "e⁻ + Rh(CO)(NO) → Rh(CO)⁺ + NO + 2 e⁻", "note": "ωB97M-V is 0.93 eV from CCSD(T) for this value, so the main value is unsure. CCSD(T) is unsure, since its triples move it by 1.27 eV for this value.", "ωB97M-V": 9.44, "PBE0-D3(BJ)": 10.09, "r²SCAN-D4": 10.85, "B2GP-PLYP-D3(BJ)": 10.76, "CCSD(T)": 10.37}, {"member": "e⁻ + Rh(CO)2(NO) → Rh(CO)2⁺ + NO + 2 e⁻", "note": "The methods disagree on the spin of Rh(CO)2⁺: the triplet is lower in ωB97M-V, by up to 0.08 eV. The relaxed Rh(CO)2⁺ is taken as the singlet in every method. ωB97M-V is 0.64 eV from CCSD(T) for this value, so the main value is unsure. Its own record has more doubts.", "ωB97M-V": 9.24, "PBE0-D3(BJ)": 9.73, "r²SCAN-D4": 10.33, "B2GP-PLYP-D3(BJ)": 10.18, "CCSD(T)": 9.88}, {"member": "e⁻ + Rh(CO)3(NO) → Rh(CO)3⁺ + NO + 2 e⁻", "note": "ωB97M-V lies 0.56 eV outside the other functionals' range for this value, so the main value is unsure. In smaller compounds of transition metals where it did so, CCSD(T) usually lay towards the others.", "ωB97M-V": 8.4, "PBE0-D3(BJ)": 8.96, "r²SCAN-D4": 9.66, "B2GP-PLYP-D3(BJ)": 9.94}], "agreement": {"margin": 0.05, "all methods": {"on_each_member's_sign": {"agree": 4, "disagree": 0}, "on_each_pair's_order": {"agree": 6, "disagree": 0}}, "PBE0-D3(BJ) against ωB97M-V": {"on_each_member's_sign": {"agree": 4, "disagree": 0}, "on_each_pair's_order": {"agree": 6, "disagree": 0}, "mean_difference": 0.573, "mean_absolute_difference_as_percent_of_the_mean_size": 6.3, "mean_absolute_difference_in_changes_between_members_as_percent_of_their_mean_size": 15.7}, "r²SCAN-D4 against ωB97M-V": {"on_each_member's_sign": {"agree": 4, "disagree": 0}, "on_each_pair's_order": {"agree": 6, "disagree": 0}, "mean_difference": 1.27, "mean_absolute_difference_as_percent_of_the_mean_size": 13.9, "mean_absolute_difference_in_changes_between_members_as_percent_of_their_mean_size": 30.9}, "B2GP-PLYP-D3(BJ) against ωB97M-V": {"on_each_member's_sign": {"agree": 4, "disagree": 0}, "on_each_pair's_order": {"agree": 6, "disagree": 0}, "mean_difference": 1.28, "mean_absolute_difference_as_percent_of_the_mean_size": 14.1, "mean_absolute_difference_in_changes_between_members_as_percent_of_their_mean_size": 55.9}, "CCSD(T) against ωB97M-V": {"on_each_member's_sign": {"agree": 3, "disagree": 0}, "on_each_pair's_order": {"agree": 3, "disagree": 0}, "mean_difference": 0.813, "mean_absolute_difference_as_percent_of_the_mean_size": 8.7, "mean_absolute_difference_in_changes_between_members_as_percent_of_their_mean_size": 145.0}}}, {"quantity": "the threshold at 0 K of dissociative attachment, with the electron on what remains, in eV", "methods_and_checks": ["A threshold is the least energy that an electron has to bring for the parts at rest, with no barrier or resonance calculated, and a negative one means that the step gives out energy. Single points in PySCF, in a triple-zeta basis with diffuse functions (quadruple zeta for CCSD(T)), on ωB97X-D3(BJ) structures, with a shared spin–orbit shift and, unless the value is vertical, zero-point energy. A member may never have been made. Each ion has the lowest form that any start reached. Other isomers weren't searched for, and may lie lower. Thresholds of attachment aren't checked against measurements."], "members": [{"member": "e⁻ + Rh(NO) → Rh⁻ + NO", "note": "ωB97M-V is 0.40 eV from CCSD(T) for this value, so the main value is unsure. CCSD(T) is unsure, since its triples move it by 0.89 eV for this value. Its own record has more doubts.", "ωB97M-V": 1.25, "PBE0-D3(BJ)": 1.51, "r²SCAN-D4": 1.94, "B2GP-PLYP-D3(BJ)": 2.32, "CCSD(T)": 1.65}, {"member": "e⁻ + Rh(CO)(NO) → Rh(CO)⁻ + NO", "ωB97M-V": 0.91, "PBE0-D3(BJ)": 1.12, "r²SCAN-D4": 1.49, "B2GP-PLYP-D3(BJ)": 1.2, "CCSD(T)": 1.05}, {"member": "e⁻ + Rh(CO)2(NO) → Rh(CO)2⁻ + NO", "ωB97M-V": -0.23, "PBE0-D3(BJ)": -0.14, "r²SCAN-D4": 0.1, "B2GP-PLYP-D3(BJ)": -0.32, "CCSD(T)": -0.13}, {"member": "e⁻ + Rh(CO)3(NO) → Rh(CO)3⁻ + NO", "ωB97M-V": -1.02, "PBE0-D3(BJ)": -0.87, "r²SCAN-D4": -0.58, "B2GP-PLYP-D3(BJ)": -0.38}], "agreement": {"margin": 0.05, "all methods": {"on_each_member's_sign": {"agree": 3, "disagree": 1}, "on_each_pair's_order": {"agree": 6, "disagree": 0}}, "PBE0-D3(BJ) against ωB97M-V": {"on_each_member's_sign": {"agree": 4, "disagree": 0}, "on_each_pair's_order": {"agree": 6, "disagree": 0}, "mean_difference": 0.178, "mean_absolute_difference_as_percent_of_the_mean_size": 20.8, "mean_absolute_difference_in_changes_between_members_as_percent_of_their_mean_size": 7.2}, "r²SCAN-D4 against ωB97M-V": {"on_each_member's_sign": {"agree": 3, "disagree": 1}, "on_each_pair's_order": {"agree": 6, "disagree": 0}, "mean_difference": 0.51, "mean_absolute_difference_as_percent_of_the_mean_size": 59.8, "mean_absolute_difference_in_changes_between_members_as_percent_of_their_mean_size": 15.3}, "B2GP-PLYP-D3(BJ) against ωB97M-V": {"on_each_member's_sign": {"agree": 4, "disagree": 0}, "on_each_pair's_order": {"agree": 6, "disagree": 0}, "mean_difference": 0.477, "mean_absolute_difference_as_percent_of_the_mean_size": 61.3, "mean_absolute_difference_in_changes_between_members_as_percent_of_their_mean_size": 48.2}, "CCSD(T) against ωB97M-V": {"on_each_member's_sign": {"agree": 3, "disagree": 0}, "on_each_pair's_order": {"agree": 3, "disagree": 0}, "mean_difference": 0.213, "mean_absolute_difference_as_percent_of_the_mean_size": 26.8, "mean_absolute_difference_in_changes_between_members_as_percent_of_their_mean_size": 20.3}}}]}